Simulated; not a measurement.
{"formula": "Cu2MoS4", "space_group": "I-42m", "property": "band gap", "method": {"name": "HSE06, without phonons or spin–orbit coupling, but for the values that name the coupling", "program": "dft", "known_error": "In our tests on nine compounds of Cu with an early transition metal, HSE06 was usually too wide, by 0.3 eV on average, and in two such oxides of Ag it was within 0.25."}, "notes": ["Coordinates of k are in the reciprocal axes of the conventional cell."], "structure": {"cell": {"a": 5.367, "c": 10.085}, "sites": [["Cu", "4c", 0, 0.5, 0], ["Mo", "2a", 0, 0, 0], ["S", "8i", 0.24, 0.24, 0.1277]], "relaxed_in": "r²SCAN+rVV10", "starting_structure": "a calculated one, made by putting other elements into a structure from the Materials Project or the Crystallography Open Database and relaxing it with the learned potential PET-OMat"}, "values": {"band_gap_eV": 1.89, "gap_type": "indirect", "valence_top_at": "zone-boundary point k = (0.5, 0.5, 0)", "conduction_bottom_at": "zone-boundary point k = (0, 0, 1)", "least_direct_gap_eV": 2.26, "least_direct_gap_at": "zone-boundary point k = (0.5, 0.5, 0)", "band_gap_with_spin_orbit_eV": 1.88}, "ground_state": {"method": "r²SCAN+rVV10", "program": "dft", "energy_above_hull_meV_per_atom": 69, "band_gap_eV": 1.21, "magnetic_order": "none"}, "notes_on_the_results": {"notes": ["The gap with spin–orbit coupling is HSE06's, less the 0.01 eV that the coupling takes from the gap in r²SCAN on this structure."]}, "run_times": {"this_property": ["HSE06 single point with band energies (7 atoms, 5×5×5 k-mesh, bands at 6 k-points): 40 s on 16 vCPUs (Intel Xeon).", "r²SCAN single point, 2 runs (7 atoms): 6 s (75 k-points) and 11 s (245 k-points) on 4 vCPUs.", "r²SCAN single point with band energies, 3 runs (7 atoms, 75 k-points): from 4 s (bands at 28 k-points) to 8 s (bands at 12 k-points) on 4 vCPUs, summing to 19 s.", "r²SCAN+SOC single point with band energies (7 atoms, 75 k-points, with a search for the band edges over many further k-points): 14 s on 16 vCPUs (AMD EPYC).", "Together these used 17 vCPU-minutes.", "Of these, the runs added for a study of the band edges with spin–orbit coupling (methods run: r²SCAN, r²SCAN+SOC) used 6.1 vCPU-minutes.", "A calculation may also rest on runs that weren't added for it."]}}